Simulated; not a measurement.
{"material": "amorphous Sn₅₄Mg₂₆Ga₂₀ oxide", "nominal_atomic_percent": {"Ga": 7.58, "Mg": 9.85, "O": 62.12, "Sn": 20.45}, "how_its_cells_were_made": "The learned potential PET-MAD-S 1.6 cooled 6 melts of about 102 atoms (starting temperature 3300 to 3600 K) at 72 to 79 K/ps, with its pressure corrected to DFT's, to 45% of their starting temperature, and then to 300 K in a few ps. VASP, in r²SCAN+rVV10 without spin, then relaxed each glass's atoms and volume at 0 K. Springs kept the hot anions from pairing. So fast a quench leaves more disorder than a real glass has, and the composition may really crystallise or unmix.", "cell": "Number 5 of 6. One cell's values scatter about the glass's.", "atoms_in_the_cell": {"Ga": 8, "Mg": 10, "O": 64, "Sn": 21}, "structure": {"method": "A learned potential's quench, last relaxed in r²SCAN+rVV10 by our DFT code.", "cubic_cell_side_angstrom": 10.769, "positions_angstrom": {"Ga": [[6.45, 3.11, 7.25], [5.13, 0.97, 5.1], [7.43, 8.88, 10.75], [10.14, 6.04, 1.03], [2.23, 4.76, 2.16], [2.35, 5.59, 5.15], [7.58, 2.29, 4.02], [7.86, 6.04, 9.36]], "Mg": [[1.75, 5.13, 7.99], [5.06, 9.85, 7.2], [4.82, 4.41, 9.62], [7.93, 0.66, 7.6], [4.29, 9.03, 0.88], [5.61, 7.79, 4.4], [8.13, 6.98, 3.04], [6.21, 10.06, 2.68], [5.14, 4.69, 4.14], [0.1, 1.24, 3.17]], "O": [[3.29, 9.4, 9.9], [8.32, 3.72, 7.26], [1.52, 8.67, 3.66], [9.13, 9.48, 0.67], [8.92, 5.06, 2.08], [2.18, 1.42, 9.9], [7.11, 9.83, 6.68], [4.82, 3.26, 8.03], [0.41, 10.28, 9.49], [9.34, 8.37, 5.6], [6.6, 1.81, 5.84], [2.34, 2.96, 1.59], [4.12, 6.24, 5.19], [9.63, 1.28, 8.59], [8.35, 3.73, 4.77], [4.32, 7.15, 0.17], [4.86, 2.13, 0.33], [7.28, 7.85, 9.19], [1.96, 0.73, 4.08], [1.27, 5.26, 3.63], [8.81, 6.3, 7.66], [4.84, 0.49, 8.61], [4.67, 8.06, 7.69], [1.28, 6.64, 6.18], [10.2, 2.48, 0.0], [8.45, 4.46, 10.25], [7.31, 8.72, 3.73], [3.07, 10.41, 1.65], [1.06, 8.54, 0.58], [9.39, 5.98, 4.65], [6.11, 4.62, 0.53], [9.75, 9.02, 8.07], [9.56, 6.81, 10.26], [2.29, 4.13, 6.27], [0.93, 5.04, 0.83], [10.0, 7.32, 2.37], [4.02, 5.09, 2.27], [6.3, 3.15, 2.84], [6.28, 5.41, 8.59], [0.41, 2.77, 4.4], [1.36, 9.63, 6.57], [6.29, 6.14, 3.37], [7.73, 1.63, 0.58], [4.76, 0.77, 3.26], [4.61, 8.64, 2.85], [6.1, 4.58, 5.98], [6.79, 7.09, 6.09], [9.13, 2.56, 2.7], [3.65, 5.78, 8.29], [7.35, 0.53, 3.74], [10.03, 10.24, 3.63], [3.73, 3.18, 4.04], [0.31, 0.32, 1.33], [7.16, 7.4, 1.13], [7.74, 10.48, 9.53], [6.02, 10.01, 0.67], [9.38, 0.46, 6.15], [1.49, 1.68, 7.23], [0.3, 4.08, 8.85], [3.78, 1.47, 6.25], [4.63, 9.87, 5.23], [2.85, 3.78, 9.43], [1.48, 7.08, 8.94], [7.16, 2.14, 8.75]], "Sn": [[0.16, 0.16, 7.44], [2.2, 2.36, 5.29], [10.01, 4.26, 3.75], [8.41, 10.01, 4.82], [1.9, 10.49, 0.09], [0.01, 8.22, 9.58], [10.67, 9.13, 2.13], [8.08, 8.19, 7.34], [8.08, 5.32, 6.02], [3.4, 7.58, 9.17], [7.74, 3.55, 1.26], [3.36, 1.95, 8.28], [5.16, 6.14, 7.03], [0.55, 8.26, 5.42], [6.16, 0.93, 10.13], [4.31, 2.48, 2.2], [5.54, 6.26, 1.5], [1.3, 3.24, 10.5], [9.43, 0.57, 10.62], [3.2, 9.97, 3.63], [9.29, 3.25, 8.91]]}}, "density": {"method": "The volume that VASP's r²SCAN+rVV10 gave after the learned potential's quench.", "known_error": "It was 4% from the measured density (root mean square) in 45 oxide glasses and dense films.", "g_per_cm3": 5.74}, "thermal_conductivity": {"method": "Calculated by the harmonic theory of Allen and Feldman, in r²SCAN+rVV10 without spin, by our plane-wave PAW DFT code. That relaxed the cell's atoms again at its volume, to 0.003 eV/Å, and found its force constants by perturbation theory, at 500 eV and Γ. They were interpolated to 4×4×4 wavevectors, with the long-ranged forces of the Born charges. A mode's diffusivity sums its couplings to the others by the heat flux, and we gave that sum's delta function a Gaussian's standard deviation of 1.1 meV, which is four spacings of the lower half of the modes. The modes have Bose–Einstein statistics, and the structure is frozen at every temperature. Anharmonicity, the long free paths of sound waves, any electrons' heat and a film's interfaces are left out.", "known_error": "It usually reads low, and it failed its check on films. For about 55 bulk oxide glasses at room temperature, it gave a median 0.8 of the measured value, and 0.65 to 1.1 for eight in ten. About a quarter of those were measured as diffusivities, which we multiplied by our own heat capacities. For 19 oxide and nitride films the median was 0.8 too, but that range was 0.5 to 1.6, and it predicted the changes between one laboratory's films no better than assuming none. In–Zn and In–Ga–Zn oxides read 0.45 to 0.75, and no oxide of Hf or Zr could be checked. Other temperatures are nearly unchecked, and the cold values can be much lower still, as Si₃N₄'s was at 100 K.", "at_300_k_w_per_m_k": 0.868, "along_x_y_and_z_at_300_k_w_per_m_k": [0.833, 0.871, 0.901], "by_temperature_w_per_m_k": {"100 K": 0.445, "150 K": 0.612, "200 K": 0.729, "250 K": 0.811, "300 K": 0.868, "400 K": 0.939, "500 K": 0.978, "600 K": 1.0}}, "dielectric_response": {"method": "Perturbation theory in r²SCAN+rVV10 by our DFT code, on a shifted 2×2×2 mesh, with the ions' part from the harmonic modes at Γ. One soft mode can dominate that part in a cell.", "known_error": "These weren't themselves checked against measurements. In 356 oxide cells both constants were a median 2% above those of a method in VASP, whose static constant erred by about 25% against measured oxides. That one was 1.6 to 1.8 times too high for five of nine films with much La or Zr, and only 0.4 to 0.6 of the four highest measured constants, those of Nb₂O₅, SrTa₂O₆, LaLuO₃ and a bismuth borate.", "electronic_dielectric_constant": 3.9, "static_dielectric_constant": 13.2, "mean_born_charges_e": {"Ga": 2.98, "Mg": 2.15, "O": -2.02, "Sn": 3.99}}, "run_times": ["r²SCAN+rVV10 relaxation, perturbation theory with a field and Allen–Feldman sums in our DFT code (103 atoms): 513 s on 16 vCPUs (AMD EPYC)."]}